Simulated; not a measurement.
{"formula": "C8H10F3N3O3", "space_group": "P-1", "property": "relaxed structure and formation energy", "method": {"name": "r²SCAN+rVV10", "program": "dft", "known_error": "On molecular and organic crystals with hydrogen in our tests, none with a Hubbard U, it put 14 formation energies 0.1 eV per atom below their measured enthalpies, and made volumes 5% too small, on average. Its competing phases and elements may have used any of our builds. Put on one zero, their energies agreed within 0.13 meV per atom in nine of ten, but about one magnetic run in fifty ended in another state."}, "notes": ["The hull is built from a list of measured and predicted phases of these elements, in the same method. Most of those were relaxed by a learned potential and then loosely by DFT, which in a few left the potential's cell as it was.", "The formation energy leaves out zero-point energy, which matters with so much hydrogen, and in our tests those of compounds rich in N–H bonds lay 0.06 to 0.19 eV per atom below their measured enthalpies.", "The cohesive energy is relative to free atoms, and not to free molecules.", "An organic compound can lie far above the hull and still keep, since its bonds change only over high barriers.", "The groups are judged by their atoms' distances, and leave out bonds to metals.", "A label such as C1 counts that element's sites, in the structure's order.", "The formation energy is relative to graphite, H₂ molecules, O₂ molecules, N₂ molecules and F₂ molecules.", "Our list of phases has no other structure of this formula, so none was compared.", "In a crystal of molecules, the gap in r²SCAN+rVV10 was typically 35 to 45% narrower than by G₀W₀ in our tests."], "values": {"formation_energy_eV_per_atom": -0.596, "energy_above_hull_meV_per_atom": 228, "cohesive_energy_eV_per_atom": 4.69, "band_gap_eV": 3.62, "gap_is_direct": false, "least_direct_gap_eV": 3.63, "density_g_per_cm3": 1.65, "volume_Å3_per_atom": 9.44, "magnetic_order": "none", "covalent_groups_of_non_metals_per_formula_unit": {"C2F3O2": 1, "C6H10N3O": 1}, "dimensions_of_bonding": 0, "is_polar": false, "nearest_neighbours_Å": {"H–N": 1.02, "C–H": 1.08, "C–O": 1.24, "C–N": 1.32, "C–F": 1.34}, "neighbours": {"C1": "3 F (1 at 1.34 and 2 at 1.35 Å) and 1 C at 1.55 Å", "C2": "1 N at 1.36 Å and 2 C at 1.37 and 1.48 Å", "C3": "3 N (1 at 1.32, 1 at 1.34 and 1 at 1.36 Å)", "C4": "1 H at 1.08 Å and 2 C at 1.37 and 1.41 Å (C–C–C 117°)", "C5": "3 H at 1.09 Å and 1 C at 1.48 Å", "C6": "2 O at 1.24 and 1.25 Å (129° apart) and 1 C at 1.55 Å", "C7": "1 N at 1.32 Å, 1 O at 1.33 Å and 1 C at 1.41 Å", "C8": "3 H (1 at 1.08 and 2 at 1.09 Å) and 1 O at 1.45 Å", "H1, H2, H4, H5, H7, H9 and H10": "1 C at 1.08 to 1.09 Å", "H3": "1 N at 1.02 Å, facing 1 O at 1.88 Å (N–H···O 149°)", "H6 and H8": "1 N at 1.03 to 1.05 Å, facing 1 O at 1.71 Å (N–H···O 178 to 179°)", "O1 and O2": "1 C at 1.24 to 1.25 Å", "O3": "2 C at 1.33 and 1.45 Å (117° apart)", "N1": "2 C at 1.32 and 1.34 Å (117° apart)", "N2": "1 H at 1.05 Å and 2 C at 1.36 Å (C–N–C 121°)", "N3": "2 H at 1.02 and 1.03 Å (120° apart) and 1 C at 1.32 Å", "F1, F2 and F3": "1 C at 1.34 to 1.35 Å"}, "lowest_mixture_of_other_formulas": [{"formula": "NH4HF2", "space_group": "Pmna", "share_of_atoms": 0.444, "formation_energy_eV_per_atom": -1.183, "structure_is_from": "the Materials Project"}, {"formula": "C", "share_of_atoms": 0.222}, {"formula": "C3H3O3N3", "space_group": "C2/c", "share_of_atoms": 0.185, "formation_energy_eV_per_atom": -0.711, "structure_is_from": "the Materials Project"}, {"formula": "NH4HCO3", "space_group": "Pccn", "share_of_atoms": 0.093, "formation_energy_eV_per_atom": -0.965, "structure_is_from": "the Materials Project"}, {"formula": "CO2", "space_group": "Pa-3", "share_of_atoms": 0.056, "formation_energy_eV_per_atom": -1.384, "structure_is_from": "the Materials Project"}], "energy_above_that_mixture_meV_per_atom": 228}, "structure": {"cell": {"a": 4.751, "b": 10.64, "c": 10.865, "alpha": 107.39, "beta": 96.93, "gamma": 98.84}, "sites": [["C", "2i", -0.0074, 0.0801, 0.3252], ["C", "2i", 0.0854, 0.6908, 0.9213], ["C", "2i", 0.1221, 0.5416, 0.7149], ["C", "2i", 0.1438, 0.4006, 0.0724], ["C", "2i", 0.2041, 0.8237, 0.0222], ["C", "2i", 0.2204, 0.1906, 0.3058], ["C", "2i", 0.2285, 0.5212, 0.1792], ["C", "2i", 0.4511, 0.2687, 0.7155], ["H", "2i", 0.1126, 0.832, 0.1106], ["H", "2i", 0.1522, 0.9038, 0.9852], ["H", "2i", 0.1917, 0.4293, 0.5403], ["H", "2i", 0.256, 0.3827, -0.0101], ["H", "2i", 0.2505, 0.2199, 0.7342], ["H", "2i", 0.3923, 0.7294, 0.8079], ["H", "2i", 0.388, 0.7945, 0.2894], ["H", "2i", 0.4291, 0.588, 0.6095], ["H", "2i", 0.4394, 0.8403, 0.0463], ["H", "2i", 0.4153, 0.2918, 0.6247], ["O", "2i", 0.278, 0.3001, 0.3969], ["O", "2i", 0.3236, 0.1571, 0.2037], ["O", "2i", 0.4537, 0.6091, 0.1738], ["N", "2i", 0.0993, 0.5508, 0.2818], ["N", "2i", 0.2155, 0.6607, 0.8144], ["N", "2i", 0.2567, 0.5185, 0.6139], ["F", "2i", 0.1748, 0.87, 0.5896], ["F", "2i", 0.1281, 0.996, 0.371], ["F", "2i", 0.1828, 0.9952, 0.7883]], "relaxed_in": "r²SCAN+rVV10", "before_relaxation": {"source": "a measured one from the Crystallography Open Database", "space_group": "P-1", "cell": {"a": 4.809, "b": 11.028, "c": 11.114, "alpha": 108.7, "beta": 96.17, "gamma": 100.53}, "sites": [["C", "2i", 0.0153, 0.082, 0.3252], ["C", "2i", 0.0842, 0.6888, 0.9188], ["C", "2i", 0.1213, 0.5396, 0.7158], ["C", "2i", 0.143, 0.4018, 0.0739], ["C", "2i", 0.2032, 0.8221, 0.0186], ["C", "2i", 0.2262, 0.1949, 0.3065], ["C", "2i", 0.228, 0.5222, 0.1804], ["C", "2i", 0.4484, 0.2682, 0.7153], ["H", "2i", 0.1247, 0.8269, 0.0974], ["H", "2i", 0.1499, 0.889, 0.986], ["H", "2i", 0.193, 0.441, 0.554], ["H", "2i", 0.2385, 0.3853, 0.0017], ["H", "2i", 0.2703, 0.2166, 0.7262], ["H", "2i", 0.372, 0.708, 0.803], ["H", "2i", 0.4031, 0.7825, 0.2907], ["H", "2i", 0.408, 0.575, 0.615], ["H", "2i", 0.4132, 0.8381, 0.038], ["H", "2i", 0.4135, 0.2885, 0.6361], ["O", "2i", 0.2727, 0.3038, 0.3945], ["O", "2i", 0.3283, 0.1632, 0.2058], ["O", "2i", 0.4551, 0.6091, 0.1738], ["N", "2i", 0.1022, 0.5528, 0.2807], ["N", "2i", 0.2145, 0.6572, 0.8145], ["N", "2i", 0.2545, 0.5149, 0.6168], ["F", "2i", 0.1411, 0.8763, 0.5842], ["F", "2i", 0.1552, 0.9999, 0.3587], ["F", "2i", 0.174, 0.9911, 0.7834]]}}, "measured": ["Measured at 100 K: a = 4.809 Å, b = 11.028 Å, c = 11.114 Å, α = 108.70°, β = 96.17° and γ = 100.53° (Jeevaraj et al., IUCrData, 2016; COD 1543533). The relaxed volume is 5.6% smaller. In the measured cell, the relaxed fractional coordinates put every atom within 0.23 Å of its measured place."], "notes_on_the_results": {"notes": ["DFT reaches this structure both by itself and after a learned potential has taken the relaxation's first steps. No distortion of lower symmetry was looked for, except any that an order of spins or orbitals brings, so the crystal may be unstable against one.", "Its volume ends 6% smaller than in the measured structure from which it began. The calculation leaves out thermal and zero-point expansion.", "The strongest bonds, judged by their lengths, form separate C₆H₁₀ON₃ and C₂O₂F₃ groups, and the shortest contact between those is H–O at 1.71 Å. Between atoms other than H it is O–N at 2.74 Å.", "No moments survive from a start with parallel spins.", "The band gap is indirect, from the zone-boundary point k = (0.5, 0, 0) to the zone-boundary point k = (0.5, 0, −0.5). The least direct gap lies at the zone-boundary point k = (0.5, 0, 0). Here k is in the reciprocal axes of the conventional cell."]}, "run_times": {"relaxation_and_ground_state": ["The learned potential PET-MAD, first guess at the structure, which DFT may not use (54 atoms): 55 s on 4 vCPUs (AMD EPYC).", "r²SCAN+rVV10 single point, 2 runs (54 atoms, spin-polarised): 9 s (16 k-points) and 9 s (20 k-points) on 16 vCPUs (AMD EPYC).", "r²SCAN+rVV10 relaxation, 4 runs (54 atoms): from 8 s (20 k-points, 2 steps) to 71 s (16 k-points, 19 steps) on 16 vCPUs, summing to 2.1 min.", "r²SCAN+rVV10 single point with band energies, 2 runs (54 atoms, 20 k-points): 11 s (bands at 37 k-points) and 28 s (bands at 94 k-points) on 16 vCPUs (AMD EPYC).", "Together these used 52 vCPU-minutes."]}}